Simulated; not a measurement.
{"formula": "TlCaPO4", "space_group": "P2_1/m", "property": "spin–orbit splittings at the band edges", "method": {"name": "r²SCAN with spin–orbit coupling", "program": "dft", "known_error": "In our tests on 11 semiconductors with no atom heavier than tellurium, r²SCAN's split-off energies were typically 5% under the measured ones (in Carrier and Wei, arXiv:cond-mat/0403409), while its gaps are usually too narrow, and its spin splittings have had only one test against measurement (Sakano et al., arXiv:1205.3005)."}, "notes": ["The bands, and so the gap, were made self-consistent with spin–orbit coupling, with no atom moved.", "The crystal has an inversion, which with time reversal keeps every level twofold, so no band's spins are split.", "Coordinates of k are in the reciprocal axes of the conventional cell.", "The remaining notes are on the crystal's structure and ground state.", "The gap in r²SCAN+rVV10 is typically 20 to 30% too narrow, by our tests.", "With spin–orbit coupling a gap in r²SCAN+rVV10 is usually too narrow, so it needn't be nearer the real one than the gap without."], "structure": {"cell": {"a": 5.709, "b": 5.443, "c": 7.394, "beta": 106.75}, "sites": [["Tl", "2e", 0.2164, 0.25, 0.4167], ["Ca", "2e", 0.2664, 0.25, 0.9361], ["P", "2e", 0.7332, 0.25, 0.8431], ["O", "2e", 0.8882, 0.25, 0.7038], ["O", "2e", 0.9072, 0.25, 0.0469], ["O", "4f", 0.4367, 0.5229, 0.1844]], "relaxed_in": "r²SCAN+rVV10", "starting_structure": "a calculated one from the Alexandria database"}, "values": {"r²SCAN_gap_without_the_coupling_eV": 4.66, "r²SCAN_gap_with_the_coupling_eV": 4.44, "valence_top_at": "near k = (0.33, 0.4, 0.23)", "conduction_bottom_at": "near k = (0.5, 0.5, −0.03)", "valence_spin_splitting_meV": 0, "valence_spin_splitting_coefficient_α_eV_Å": 0, "conduction_spin_splitting_meV": 0, "conduction_spin_splitting_coefficient_α_eV_Å": 0}, "ground_state": {"method": "r²SCAN+rVV10", "program": "dft", "energy_above_hull_meV_per_atom": 55, "magnetic_order": "none"}, "notes_on_the_results": {"notes": ["Without the coupling, neither edge is a threefold level that lies clear of the other bands, so no split-off energy is given."]}, "run_times": {"this_property": ["r²SCAN single point, 2 runs (14 atoms): 10 s (48 k-points) and 22 s (180 k-points) on 4 vCPUs (Intel Xeon).", "r²SCAN single point with band energies (14 atoms, 48 k-points, bands at 104 k-points): 10 s on 16 vCPUs (Intel Xeon).", "r²SCAN single point with band energies, 2 runs (14 atoms, 48 k-points): 12 s (bands at 20 k-points) and 23 s (bands at 23 k-points) on 4 vCPUs (Intel Xeon).", "r²SCAN+SOC single point with band energies (14 atoms, 48 k-points, with a search for the band edges over many further k-points): 27 s on 16 vCPUs (Intel Xeon).", "Together these used 14 vCPU-minutes."]}}